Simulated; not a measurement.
{"step": "HCHO* → HCO* + H*", "face": "CsCl-type RuSi(110)", "about": "Part of a network of reactions for the thermal atomic layer deposition of RuSi on itself. The slab was cut from the crystal at rev-vdW-DF2's lattice (a = 2.931 Å), and is 6.3 Å thick, with its lowest 50% of atoms held and Ru and Si outermost. In rev-vdW-DF2 it had the lowest surface energy of 8 endings of 5 low-index faces that aren't polar, each in its smallest cell, at chemical potentials midway between those of the film's equilibria with its two neighbouring solids. In rev-vdW-DF2's tests of this slab with Cl, CO and an adatom, a finer k-mesh than the energies' moved an energy of adsorption by up to 0.03 eV (1.5%), a wider cell (where the site was the same) by 0.02 eV (1.1%), and more held layers by 0.04 eV (2.2%), where the percentages are of those energies' mean size. The film is taken to be this form of the crystal, though it may grow in another, or be amorphous.", "method": "Plane-wave PAW DFT in our DFT code. rev-vdW-DF2 made the structures and vibrations, from starts that learned potentials proposed, and r²SCAN+rVV10, optB88-vdW and RPBE are single points on those structures. optB88-vdW is close kin to rev-vdW-DF2, so their agreement shows little, and RPBE has no dispersion, so it binds large fragments too weakly. A star marks what is adsorbed. Each fragment is alone in its cell on a clean face, where a film that grows is crowded and rough. Energies are electronic, with no zero-point energy unless they say so. The slab is Ru32Si32, with its lowest 32 atoms held, in a cell of 0.97 nm² by 22.5 Å, with a dipole correction. Its k-mesh is 2×2 shifted for structures and 3×3 for energies, which are extrapolated from a Gaussian smearing of 0.2 eV. Each energy had a search for lower electronic states. rev-vdW-DF2's also tested for a magnet, and the other methods have spin only where it found one. Wavenumbers are with the slab held still, so by the reduced mass the stretch of a bond to one of its atoms is too low, by up to about half where that atom is much the lighter. Reactants and products are each at their lowest found, and apart, from runs that aren't among those timed here. Free molecules and solids were relaxed in rev-vdW-DF2 too, in cells and meshes of their own, and each method has one cutoff for them and the slab. Atoms count as bonded within 1.22 times the sum of their covalent radii plus 0.1 Å, and hollows of different stacking aren't told apart.", "search": "The learned potential PET-MAD began 18 scans and 40 guesses with the bonds half made, and refined the lowest, which it also tried at 24 other places. Another learned potential climbed from 32 copies of the lowest tops. DFT tried 4 of the lowest paths, and a lower one may exist. Moves between sites and conformers are taken to be faster than the step. One calculator jumped between all these structures, which is the likely cause of any warning on its trajectory's energy.", "known_errors": ["Against 15 barriers of small molecules on Ru, Rh, Ir and NiAl, derived from measurements (three are those of functionals that match molecular beams, one of them RPBE), the mean absolute error was 0.41 eV (46% of the mean size) in rev-vdW-DF2, 0.50 (55%) in r²SCAN+rVV10, 0.35 (39%) in optB88-vdW and 0.16 (18%) in RPBE. On average rev-vdW-DF2 put the 7 from the gas 0.56 eV (77%) too low, the 5 splittings on the surface 0.29 eV (31%) too low and the 3 recombinations 0.28 eV (22%) too high. In rev-vdW-DF2, 29 differences between them of over 0.2 eV (0.87 on average) were 58% off, and 86% had the right sign. So rev-vdW-DF2 missed our pass mark (0.2 eV and 25%, with differences under 50% off and 85% right in sign). RPBE met it. Trends between faces are barely tested. No measured case had a halogen, a precursor or a large ligand, or was on Mo or a silicide.", "A random 162 steps were searched again on PET-MAD alone, about three times as hard and from another seed. In rev-vdW-DF2 its top was over 0.1 eV lower (about 14% of a typical barrier) in 24, and that much higher in 11. Only 10 of the lower ones were converged saddles that lead to the products, and those were at most 0.5 eV lower.", "As a test of the program alone, VASP made r²SCAN+rVV10 single points on the same structures for 1099 steps of smaller fragments without spin. Its barriers differed from our DFT code's by a mean 0.004 eV (0.6% of their mean size), and by at most 0.03."], "outcome": "The top is a saddle that was converged on DFT's forces, with a negative curvature along its mode. DFT relaxations from its two sides gave the structures before and after it. Those could stop at 0.05 eV/Å, so either may be a shelf and no true minimum.", "top_above_the_reactants_eV": {"rev-vdW-DF2": 0.53, "r²SCAN+rVV10": 0.54, "optB88-vdW": 0.7, "RPBE": 0.78, "range": "0.25 eV, 39% of their mean size (0.17 eV without RPBE)"}, "top_above_the_free_molecule_eV": {"rev-vdW-DF2": -0.43, "r²SCAN+rVV10": -0.5, "optB88-vdW": -0.35, "RPBE": 0.43, "range": "0.93 eV, 218% of their mean size (0.15 eV without RPBE)", "signs": "differ, but only by RPBE's"}, "reaction_energy_eV": {"rev-vdW-DF2": 0.1, "r²SCAN+rVV10": 0.09, "optB88-vdW": 0.25, "RPBE": 0.2, "range": "0.16 eV, 100% of their mean size (0.16 eV without RPBE)", "signs": "agree"}, "rates": {"about": "By transition-state theory, at kT/h over the highest in free energy of the top and the two sides, with no tunnelling, diffusion or count of equivalent paths. Where two fragments meet, a constant is per site, and is to be multiplied by both coverages. The adsorbate's atoms vibrate harmonically on a rigid slab, with imaginary modes and those under 50 cm⁻¹ raised to that, which understates the entropy of what is loosely bound.", "°C": [200, 300, 400], "forward": {"rev-vdW-DF2_zero_point_change_to_the_top_eV": -0.14, "rev-vdW-DF2_prefactor_over_the_top_at_300_°C_per_s": "4.3e+12", "log10_rate_constant_per_s": {"rev-vdW-DF2": [8.4, 9.2, 9.8], "r²SCAN+rVV10": [8.3, 9.1, 9.7], "optB88-vdW": [6.7, 7.8, 8.5], "RPBE": [5.8, 7.1, 7.9], "range": [2.6, 2.1, 1.9], "range_without_RPBE": [1.7, 1.4, 1.3]}}, "backward": {"rev-vdW-DF2_zero_point_change_to_the_top_eV": 0.01, "rev-vdW-DF2_prefactor_over_the_top_at_300_°C_per_s": "2.1e+12", "log10_rate_constant_per_s": {"rev-vdW-DF2": [7.6, 8.4, 9.0], "r²SCAN+rVV10": [7.5, 8.3, 8.9], "optB88-vdW": [7.4, 8.3, 8.9], "RPBE": [6.0, 7.1, 7.9], "range": [1.6, 1.3, 1.1], "range_without_RPBE": [0.2, 0.1, 0.1]}}, "from_the_gas": {"about": "Of an ideal gas that is trapped at every collision, and then either leaves or takes this step, on 15 sites a nm².", "collisions_per_site_and_s_at_10_Pa": [15000.0, 13000.0, 12000.0], "log10_chance_per_collision": {"rev-vdW-DF2": [-0.1, -0.4, -0.8], "r²SCAN+rVV10": [0.0, -0.1, -0.4], "optB88-vdW": [-0.4, -1.0, -1.4], "RPBE": [-8.6, -7.8, -7.2], "range": [8.6, 7.7, 6.8], "range_without_RPBE": [0.4, 0.9, 1.0]}}}, "in_rev-vdW-DF2": {"apart": {"HCHO*": "C to 1 Ru and 1 Si; O to 1 Si", "HCO*": "C to 1 Ru; O to 1 Ru", "H*": "H to 1 Ru"}, "along_the_path": {"before": {"eV_against_the_top_on_the_structures_mesh": -0.5, "parting_C1–H3_Å": 1.1, "bonded": "C to 1 Ru and 1 Si; O to 1 Si"}, "top": {"eV_against_the_top_on_the_structures_mesh": 0.0, "parting_C1–H3_Å": 1.63, "bonded": "C to 2 Ru and 1 Si; H to 1 Ru; O to 1 Si"}, "after": {"eV_against_the_top_on_the_structures_mesh": -0.11, "parting_C1–H3_Å": 2.25, "bonded": "C to 2 Ru; H to 1 Ru; O to 1 Si"}}, "at_the_top": {"bonds_to_the_slab_Å": {"C1–Ru(s)": [2.14, 2.2], "C1–Si(s)": [2.43], "H3–Ru(s)": [1.66], "O4–Si(s)": [1.73]}, "own_bonds_Å": {"C1–H2": 1.1, "C1–O4": 1.37}, "bader_charge_e": -1.01, "bader_charges_e": {"C1": 0.28, "H2": 0.07, "H3": -0.06, "O4": -1.29}, "work_function_eV": {"clean": 5.14, "with_it": 5.06}, "d_band_centre_of_the_bonded_atoms_when_clean_eV": -1.33, "largest_move_of_a_slab_atom_Å": 0.34, "wavenumbers_cm-1": "615i 212 245 311 462 548 569 935 1037 1241 1865 2973", "structure_Å": "C1 0.00 0.00 1.50; H2 -0.33 0.48 2.43; H3 -1.26 -1.03 1.64; O4 1.11 -0.78 1.71; Si(s) 1.61 -1.16 0.10; Ru(s) 0.38 1.39 -0.08; Ru(s) -1.32 -0.90 -0.01"}}, "notes": ["No barrier was sought between the gas and its adsorbed state."], "run_times": ["a search for a fragment's poses with the learned potential PET-MAD (68 atoms): 143 s on 16 vCPUs (AMD EPYC).", "a search for a step's saddles with the learned potential PET-MAD (68 atoms): 585 s on 16 vCPUs (AMD EPYC).", "rev-vdW-DF2 search for a saddle and its ends in our DFT code, with the learned potential PET-MAD choosing the steps, 2 runs (68 atoms): 458 to 509 s each on 16 vCPUs (AMD EPYC).", "rev-vdW-DF2 relaxation of a slab in our DFT code (64 atoms): 22 s on 16 vCPUs (AMD EPYC).", "rev-vdW-DF2 single point on a slab in our DFT code, with a search for lower electronic states, 3 runs (64 to 68 atoms): 13 to 178 s each on 16 vCPUs (AMD EPYC).", "r²SCAN+rVV10 single point on a slab in our DFT code, with a search for lower electronic states, 2 runs (64 to 68 atoms): 57 to 96 s each on 16 vCPUs (AMD EPYC).", "optB88-vdW single point on a slab in our DFT code, with a search for lower electronic states, 2 runs (64 to 68 atoms): 25 to 42 s each on 16 vCPUs (AMD EPYC).", "RPBE single point on a slab in our DFT code, with a search for lower electronic states, 2 runs (64 to 68 atoms): 15 to 22 s each on 16 vCPUs (AMD EPYC).", "searches for saddles and their ends with a learned potential, and not DFT (68 atoms): 6 s on one shared H100.", "rev-vdW-DF2 force constants of an adsorbate by finite differences in our DFT code (68 atoms): 300 s on 16 vCPUs (AMD EPYC)."]}